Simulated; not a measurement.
{"material": "amorphous SiO₂/largely crystalline HfO₂ with an oxide layer of 50% Be and 50% Nb", "family": "dipole layers between amorphous silica and largely crystalline hafnia", "design": {"dopant": "Nb", "codopant": "Be", "share": 50}, "added_cations_1e14_per_cm2": {"Be": 3.63, "Nb": 3.63}, "method": "Learned potentials made this structure. NEP89 quenched the two films, and PET-MAD relaxed them, and then, with every mass set to 25 u, melted the middle of the stack at 5000 K, held it at 3200 K for 4.5 ps, cooled it to 1400 K in 9 ps and then to 100 K, and relaxed it. r²SCAN at 500 eV (PAW, Γ point, dipole correction) then relaxed it for up to 12 steps, towards 0.12 eV/Å. Atoms tagged 0 stayed where the potentials put them, and those tagged 2 moved as one body. The undoped stacks' and crystalline oxides' values were calculated beforehand in the DFT code, with the same PAW files. A threshold shift is the vacuum step of a blank, which is the same stack with a layer of HfO₂, less this stack's.", "check_against_measurements": "This method missed its check: for six elements, differences between mean shifts were 0.32 V off, where 0.25 was allowed and predicting no change gives 0.44. That supports a large change's direction, and not its size. The other quantities are unchecked. No measured shift was compared for Be. No measured shift was compared for Nb.", "limits": "There is no silicon channel, gate metal or fixed charge, and the layer was put at the interface by hand. The potentials have no explicit long-range electrostatics. PET-MAD's energies favour large dipoles more than r²SCAN's do, so it probably exaggerates differences between layers. The slab's free faces can set its gap. The melt's height is fixed by an assumed volume for each oxide, which the added thickness mostly repeats.", "note": "This is one small glass. Its step scatters from glass to glass by 0.6 to 1.2 V, depending on the layer, so only the mean of many is a prediction. A state's shares are as the DFT code divides it among the atoms, and another division would give other shares.", "zero_of_the_shifts": "The blank only adds HfO₂ to HfO₂, which should shift nothing, yet its vacuum step lies 0.26 ± 0.05 V from that of the stack with no layer, for an unknown cause. So the zero of these shifts is unsure by about that much, and those from the blank were mostly more negative than the measured ones. This layer's mean shift is negative from the blank and positive from the stack with no layer, so the calculation doesn't show which way it moves a threshold.", "threshold_shift_of_all_cells_V": {"mean": -0.103, "standard_error": 0.074, "cells": 126, "mean_from_the_stack_with_no_layer": 0.166}, "r2SCAN": {"vacuum_step_hafnia_less_silica_eV": -1.812, "slab_gap_eV": 3.168, "highest_filled_state_shares": {"O": 0.95, "Si": 0.02, "Hf": 0.02, "Be": 0.0, "Nb": 0.0}, "lowest_empty_state_shares": {"O": 0.32, "Si": 0.01, "Hf": 0.06, "Be": 0.01, "Nb": 0.61}, "threshold_shift_V": 1.078, "largest_force_left_eV_per_angstrom": 0.096, "dopants": {"Be": {"effective_coordination_number": 3.53, "oxygen_bond_angstrom": 1.598, "share_of_its_oxygens_on_Si": 0.29, "share_of_its_oxygens_on_Hf": 0.79}, "Nb": {"effective_coordination_number": 4.53, "oxygen_bond_angstrom": 1.92, "share_of_its_oxygens_on_Si": 0.25, "share_of_its_oxygens_on_Hf": 0.8}}, "Si_O_Si_bridges": 42, "oxygens_on_one_Si": 12, "O_O_bonds": 0}, "structure_from_the_learned_potentials": {"cell_angstrom": [10.5, 10.5, 29.0], "elements": "O O Si O O O O O O O Si O O O Si Si O O Si Si O O Si Si O O Si O Si Si O Si Si Si Si Si O Si Si O Si O Si O O O O O Si O O O O O O Si O O O O O O O Si O O Si O O O O O O Hf Hf Hf O O O Hf O O O O O Hf O O O Hf Hf Hf O O O Hf O O O O O Hf O O O O O O O Hf O O O O Hf O Hf O O Hf Hf O O O Hf O O O O O Hf O Hf Hf Hf Hf O Hf O O O Hf O Hf O O O O O O O O Be Nb O O Be O O Be Nb Be O Nb O Nb", "tags": "1010001011010010111101101000001110001111111110101111000010000010000101112211222121112211111212222121121221212212111112122111222222211112111222211111111111111111111111", "positions_angstrom": [[8.423, 8.843, 10.146], [10.096, 2.97, 6.232], [9.029, 8.636, 11.632], [10.276, 7.886, 8.355], [8.275, 9.634, 7.711], [0.673, 5.413, 7.473], [8.025, 3.924, 10.621], [6.567, 9.819, 5.566], [1.134, 6.28, 9.858], [10.228, 7.575, 11.523], [7.968, 6.648, 6.581], [5.757, 2.277, 12.92], [10.433, 0.871, 7.776], [6.603, 4.826, 8.573], [6.411, 7.275, 12.292], [10.237, 1.318, 6.221], [4.024, 4.283, 13.221], [1.313, 1.113, 12.209], [2.748, 9.201, 15.605], [1.408, 5.059, 10.846], [8.426, 7.992, 5.725], [3.61, 2.382, 11.361], [4.801, 3.29, 12.176], [3.906, 7.888, 8.131], [5.114, 8.123, 11.881], [9.047, 0.356, 5.597], [1.273, 0.52, 8.607], [5.052, 3.951, 6.751], [8.095, 9.594, 6.099], [8.754, 8.41, 8.663], [5.433, 4.093, 10.929], [3.784, 8.779, 11.209], [3.13, 2.759, 9.825], [2.573, 0.771, 6.067], [4.541, 2.48, 7.202], [5.128, 10.182, 6.232], [2.392, 8.181, 11.823], [0.111, 0.583, 11.212], [1.107, 7.375, 12.411], [7.044, 7.127, 19.729], [6.721, 4.814, 10.245], [1.544, 10.092, 14.896], [3.422, 4.348, 14.73], [2.629, 4.276, 10.09], [1.592, 5.796, 12.277], [2.347, 10.496, 7.503], [3.431, 2.385, 18.514], [4.578, 6.407, 7.982], [9.472, 3.334, 10.22], [0.152, 4.076, 11.031], [6.791, 6.227, 11.077], [3.755, 10.342, 11.41], [7.896, 7.128, 8.15], [5.435, 1.147, 6.914], [3.135, 2.264, 6.406], [9.962, 4.317, 7.194], [3.46, 1.305, 13.703], [4.354, 2.448, 8.808], [2.32, 7.533, 7.892], [6.473, 6.124, 6.223], [8.878, 5.3, 6.47], [1.109, 0.936, 5.386], [3.984, 8.446, 9.624], [0.96, 6.769, 8.367], [9.624, 3.639, 8.641], [4.681, 8.892, 7.117], [5.628, 5.337, 7.374], [1.883, 1.889, 9.29], [3.78, 10.468, 5.308], [7.763, 8.18, 12.534], [9.666, 1.771, 10.623], [0.775, 10.241, 9.944], [5.79, 5.629, 21.682], [7.045, 2.127, 23.263], [1.502, 1.501, 14.258], [1.352, 1.894, 19.618], [8.513, 5.632, 21.868], [5.791, 2.128, 21.681], [5.753, 0.379, 23.638], [0.451, 3.339, 16.336], [5.751, 7.384, 23.637], [2.009, 7.85, 18.821], [0.133, 2.404, 18.132], [1.814, 7.976, 16.108], [0.498, 3.88, 23.629], [9.629, 7.38, 22.156], [9.078, 4.185, 16.192], [10.018, 7.27, 20.044], [9.637, 3.827, 20.044], [10.251, 8.802, 15.425], [2.586, 6.482, 17.231], [7.047, 9.126, 23.263], [10.46, 9.26, 17.365], [3.265, 2.13, 21.877], [5.793, 9.125, 21.68], [9.628, 3.88, 22.155], [0.499, 0.379, 23.63], [9.114, 7.116, 15.705], [8.515, 9.129, 21.869], [4.631, 3.924, 20.117], [6.414, 5.949, 16.672], [4.377, 7.382, 22.167], [3.398, 10.121, 16.843], [8.194, 7.378, 23.686], [2.94, 3.88, 23.689], [4.466, 7.491, 20.032], [5.752, 3.882, 23.638], [0.989, 5.189, 17.529], [8.192, 3.88, 23.682], [1.79, 9.129, 23.263], [1.855, 3.935, 19.787], [0.498, 7.38, 23.63], [8.938, 5.994, 18.354], [8.684, 9.988, 15.184], [5.45, 5.853, 19.52], [1.864, 3.842, 14.772], [7.121, 0.051, 16.225], [0.541, 5.624, 21.673], [2.116, 1.886, 16.284], [1.791, 5.628, 23.262], [7.046, 5.63, 23.263], [10.307, 2.14, 14.954], [3.807, 5.29, 18.361], [8.22, 1.195, 17.383], [9.628, 0.381, 22.157], [3.263, 9.132, 21.877], [2.939, 0.38, 23.692], [3.263, 5.631, 21.876], [0.538, 2.128, 21.675], [8.194, 0.378, 23.685], [4.379, 0.381, 22.168], [10.032, 0.605, 19.975], [5.448, 2.058, 19.528], [0.295, 9.176, 19.235], [3.661, 9.171, 18.786], [4.379, 3.882, 22.166], [8.518, 8.932, 19.061], [8.618, 2.027, 19.063], [5.834, 9.358, 18.295], [0.54, 9.125, 21.675], [8.511, 2.129, 21.869], [1.792, 2.129, 23.261], [2.937, 7.38, 23.69], [0.283, 5.309, 19.496], [3.982, 8.598, 14.748], [6.018, 6.71, 13.801], [5.518, 0.861, 15.244], [6.504, 8.604, 15.901], [4.296, 3.307, 15.697], [7.224, 0.658, 19.917], [5.555, 1.345, 17.647], [4.253, 7.669, 17.268], [8.553, 7.278, 19.268], [6.82, 9.286, 19.788], [7.022, 3.244, 19.131], [9.668, 10.077, 12.075], [3.113, 0.983, 12.114], [4.528, 0.197, 20.067], [3.589, 5.798, 15.462], [5.023, 1.366, 13.871], [4.026, 1.663, 16.572], [3.306, 3.962, 19.102], [1.986, 10.46, 19.288], [8.297, 5.786, 16.621], [0.588, 7.826, 13.845], [5.303, 7.346, 15.501]]}, "structure_after_r2SCAN": {"cell_angstrom": [10.5, 10.5, 29.0], "elements": "O O Si O O O O O O O Si O O O Si Si O O Si Si O O Si Si O O Si O Si Si O Si Si Si Si Si O Si Si O Si O Si O O O O O Si O O O O O O Si O O O O O O O Si O O Si O O O O O O Hf Hf Hf O O O Hf O O O O O Hf O O O Hf Hf Hf O O O Hf O O O O O Hf O O O O O O O Hf O O O O Hf O Hf O O Hf Hf O O O Hf O O O O O Hf O Hf Hf Hf Hf O Hf O O O Hf O Hf O O O O O O O O Be Nb O O Be O O Be Nb Be O Nb O Nb", "tags": "1010001011010010111101101000001110001111111110101111000010000010000101112211222121112211111212222121121221212212111112122111222222211112111222211111111111111111111111", "positions_angstrom": [[8.473, 8.828, 10.159], [10.096, 2.97, 6.232], [9.083, 8.593, 11.64], [10.276, 7.886, 8.355], [8.275, 9.634, 7.711], [0.673, 5.413, 7.473], [8.042, 3.794, 10.6], [6.567, 9.819, 5.566], [1.167, 6.248, 9.849], [10.284, 7.527, 11.552], [7.968, 6.648, 6.581], [5.933, 2.058, 12.786], [10.433, 0.871, 7.776], [6.603, 4.826, 8.573], [6.51, 7.138, 12.272], [10.237, 1.318, 6.221], [4.238, 4.06, 13.232], [1.453, 0.955, 12.194], [3.016, 8.837, 15.616], [1.436, 5.016, 10.825], [8.426, 7.992, 5.725], [3.693, 2.268, 11.334], [4.953, 3.107, 12.119], [3.906, 7.888, 8.131], [5.157, 7.915, 11.908], [9.047, 0.356, 5.597], [1.273, 0.52, 8.607], [5.052, 3.951, 6.751], [8.095, 9.594, 6.099], [8.754, 8.41, 8.663], [5.496, 4.003, 10.901], [3.877, 8.658, 11.224], [3.151, 2.718, 9.839], [2.573, 0.771, 6.067], [4.541, 2.48, 7.202], [5.128, 10.182, 6.232], [2.453, 8.129, 11.827], [0.194, 0.511, 11.217], [1.186, 7.289, 12.391], [7.424, 6.709, 19.713], [6.774, 4.731, 10.218], [1.86, 9.766, 14.9], [3.688, 4.031, 14.747], [2.671, 4.227, 10.124], [1.663, 5.718, 12.26], [2.347, 10.496, 7.503], [3.817, 1.981, 18.475], [4.578, 6.407, 7.982], [9.515, 3.271, 10.208], [0.166, 4.055, 11.016], [6.91, 6.132, 11.044], [3.93, 10.217, 11.415], [7.896, 7.128, 8.15], [5.435, 1.147, 6.914], [3.135, 2.264, 6.406], [9.962, 4.317, 7.194], [3.677, 1.111, 13.648], [4.354, 2.448, 8.808], [2.32, 7.533, 7.892], [6.473, 6.124, 6.223], [8.878, 5.3, 6.47], [1.109, 0.936, 5.386], [4.035, 8.371, 9.638], [0.96, 6.769, 8.367], [9.624, 3.639, 8.641], [4.681, 8.892, 7.117], [5.628, 5.337, 7.374], [1.889, 1.871, 9.313], [3.78, 10.468, 5.308], [7.808, 8.113, 12.518], [9.767, 1.72, 10.635], [0.819, 10.187, 9.924], [6.215, 5.19, 21.653], [7.47, 1.688, 23.234], [1.753, 1.152, 14.249], [1.727, 1.495, 19.579], [8.938, 5.193, 21.84], [6.216, 1.689, 21.652], [6.178, -0.06, 23.609], [0.737, 3.01, 16.326], [6.176, 6.945, 23.609], [2.372, 7.466, 18.822], [0.492, 2.005, 18.099], [2.098, 7.599, 16.107], [0.923, 3.441, 23.601], [10.054, 6.941, 22.127], [9.4, 3.896, 16.125], [10.402, 6.838, 20.024], [10.034, 3.382, 20.027], [10.491, 8.548, 15.481], [2.904, 6.123, 17.243], [7.472, 8.687, 23.234], [10.881, 9.043, 17.383], [3.69, 1.692, 21.849], [6.218, 8.686, 21.651], [10.052, 3.441, 22.126], [0.924, -0.06, 23.602], [9.398, 6.868, 15.848], [8.94, 8.69, 21.841], [5.029, 3.5, 20.073], [6.715, 5.648, 16.698], [4.802, 6.944, 22.139], [3.705, 9.759, 16.835], [8.619, 6.939, 23.657], [3.364, 3.441, 23.661], [4.858, 7.078, 20.002], [6.176, 3.443, 23.61], [1.341, 4.808, 17.538], [8.617, 3.441, 23.653], [2.215, 8.69, 23.234], [2.248, 3.512, 19.76], [0.922, 6.941, 23.602], [9.28, 5.538, 18.373], [8.942, 9.705, 15.164], [5.822, 5.439, 19.467], [2.133, 3.535, 14.807], [7.346, -0.236, 16.165], [0.966, 5.185, 21.645], [2.438, 1.538, 16.273], [2.216, 5.189, 23.233], [7.471, 5.191, 23.234], [10.585, 1.791, 14.98], [4.159, 4.9, 18.344], [8.54, 0.809, 17.336], [10.053, -0.058, 22.128], [3.688, 8.693, 21.848], [3.363, -0.058, 23.664], [3.688, 5.192, 21.847], [0.962, 1.689, 21.647], [8.619, -0.06, 23.656], [4.804, -0.058, 22.14], [10.422, 0.19, 19.957], [5.853, 1.628, 19.47], [0.678, 8.778, 19.232], [4.031, 8.786, 18.771], [4.804, 3.443, 22.137], [8.918, 8.492, 19.026], [9.011, 1.58, 19.012], [6.221, 8.944, 18.258], [0.965, 8.686, 21.646], [8.936, 1.69, 21.84], [2.217, 1.69, 23.233], [3.362, 6.941, 23.662], [0.65, 4.88, 19.489], [4.241, 8.241, 14.743], [6.226, 6.451, 13.75], [5.749, 0.571, 15.129], [6.756, 8.32, 15.837], [4.586, 2.979, 15.671], [7.62, 0.22, 19.875], [5.9, 0.929, 17.568], [4.566, 7.32, 17.265], [8.937, 6.852, 19.263], [7.204, 8.846, 19.746], [7.421, 2.794, 19.088], [9.742, 10.022, 12.087], [3.258, 0.859, 12.064], [4.948, -0.232, 20.04], [3.887, 5.471, 15.48], [5.244, 1.141, 13.768], [4.32, 1.314, 16.522], [3.695, 3.556, 19.079], [2.38, 10.068, 19.308], [8.601, 5.455, 16.645], [0.72, 7.662, 13.858], [5.578, 7.02, 15.483]]}, "run_times": ["melt and quench of 2 cells with the learned potential PET-MAD, 64 runs (166 atoms): 3,505 to 8,430 s each on 4 vCPUs (AMD EPYC).", "r²SCAN relaxation, 128 runs (166 atoms): 115 to 928 s each on 16 vCPUs (AMD EPYC, Intel Xeon).", "HSE06 single point, 4 runs (166 atoms): 408 to 660 s each on 16 vCPUs (AMD EPYC, Intel Xeon)."]}